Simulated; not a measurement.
{"formula": "In8Ga3Bi2", "space_group": "C2/m", "property": "optical response and colour of a metal", "method": {"name": "r²SCAN", "program": "dft", "known_error": "In our tests on 21 metals, its reflectance near 633 nm missed the measured one by 4 percentage points in the median, but by 19 to 28 in copper, TiN and AuAl₂, and in an earlier test by 38 in VN."}, "notes": ["The spectrum is that of independent particles, without local fields or spin–orbit coupling. The free electrons' damping isn't calculated, but taken as 0.1 eV. The transitions between bands are smeared by 0.1 eV, and their lifetimes, which would smooth peaks and dips, are left out.", "A reflectance is a flat surface's at normal incidence, and the colour is that of its mirror reflection in daylight. They and ε are means over polarisations. The film is free-standing and has that mean ε, and the sunlight is AM1.5G. The sphere is far smaller than the wavelength, and a value for a range is a mean over photon energy.", "The lowest plasmon is taken as the first energy at which ε₁ rises through zero with an ε₂ under 2, or under 5 if that zero is sharp. The strongest peak of energy loss can lie far higher. Over 8 eV ε₁ often grazes zero, so the plasmon can be many eV wide, and another zero could have counted. Its energy hasn't been tested against measurement."], "structure": {"cell": {"a": 19.513, "b": 7.989, "c": 4.389, "beta": 88.31}, "sites": [["In", "4i", 0.1422, 0, 0.769], ["In", "4i", 0.4403, 0, 0.2337], ["In", "8j", 0.1434, 0.2862, 0.2496], ["Ga", "2a", 0, 0, 0], ["Ga", "4h", 0, 0.1914, 0.5], ["Bi", "4i", 0.2641, 0, 0.2843]], "relaxed_in": "r²SCAN", "starting_structure": "a calculated one from the Alexandria database"}, "values": {"unscreened_plasma_energy_of_free_electrons_eV": 5.55, "least_unscreened_plasma_energy_over_polarisations_eV": 5.31, "polarisation_of_plasmon_and_onset": "in the direction in which the crystal conducts best", "lowest_plasmon_eV": 11.72, "interband_onset_eV": null, "reflectance_percent": {"450 nm": 82, "550 nm": 82, "633 nm": 82, "650 nm": 82}, "permittivity_at_633_nm": {"ε1": -33, "ε2": 25}, "interband_ε2": {"0.5 eV": 211, "0.75 eV": 135, "1 eV": 89, "1.25 eV": 60, "1.5 eV": 43, "2 eV": 24, "3 eV": 8.3, "5 eV": 2.1}, "plasmonic_quality_−ε1/ε2_at_633_nm": 1.3, "colour_CIELAB": {"L*": 93, "a*": 0, "b*": 0, "C*": 0}, "sunlight_absorbed_by_an_opaque_piece_percent": 17, "daylight_through_a_10_nm_film_percent": 13, "width_of_hyperbolic_range_eV": 0.0, "absorption_of_a_small_sphere_in_water_um2_per_um3": {"400 to 700 nm": 6.1, "700 to 1350 nm": 1.6}, "mean_interband_ε2_from_800_to_2500_nm": 99}, "ground_state": {"method": "r²SCAN", "program": "dft", "energy_above_hull_meV_per_atom": 88, "magnetic_order": "none"}, "notes_on_the_results": {"notes": ["The free electrons' plasma energy is 5.55 eV (5.9 nearly perpendicular to the bc plane, 5.4 along b and 5.3 at 8° from c). The plasmon is given for light polarised in the direction in which the crystal conducts best. With the transitions between bands, the lowest plasmon lies at 11.72 eV, where that polarisation's ε₁ rises through zero and ε₂, with the free electrons' part, is 0.27.", "For light polarised in the direction in which the crystal conducts best, the ε₂ of the transitions between bands is already over 1 at 0.3 eV, the lowest energy that is looked at, so no onset is given. A clear window, in which it stays under 1 just above the plasmon, is looked for only where the plasmon lies under 5 eV.", "At 633 nm, depending on the polarisation, the reflectance runs from 78 to 87%, a contrast of 9 points.", "The absorption of a small sphere of it in water has no strong, clear peak between 0.5 and 5 eV, but rises to 101 μm² per μm³ by 5 eV. The sphere's plasmon needs ε₁ near −3.5 and a small ε₂."]}, "run_times": {"this_property": ["r²SCAN single point with independent-particle optics (13 atoms, 200 k-points, 100-point k-mesh for the optics, 183 bands, k·p interpolation between the k-points): 38 s on 16 vCPUs (AMD EPYC)."]}}